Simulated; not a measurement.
{"formula": "Cu3Au", "space_group": "Pm-3m", "property": "the elastic constants, and the bulk, shear and Young's moduli", "method": {"name": "small strains, starting from the crystal as relaxed in OFR2", "program": "VASP 6.6.1", "run_in": "OFR2", "as_run": ["VASP strained the relaxed crystal, in OFR2."], "in_general": "The cell is strained slightly along each independent direction, its atoms are relaxed, and the elastic constants are read from the stresses, in the ground state's own method and magnetic order. The moduli are Hill's means for a dense polycrystal at 0 K. They say how a perfect crystal gives at first, and nothing of when it yields or breaks. Our DFT code, VASP or ABINIT gives the forces and stresses, and our own scripts fit the constants to them. Outside our DFT code they also relax the atoms, and they correct VASP's stress for its cutoff.", "caveats": ["It also exists as a random alloy. This is the ordered form, which has the same cubic axes."]}, "notes": ["VASP strained the relaxed crystal, in OFR2."], "structure": {"cell": {"a": 3.715}, "sites": [["Cu", "3c", 0, 0.5, 0.5], ["Au", "1a", 0, 0, 0]], "relaxed_in": "OFR2", "starting_structure": "a measured one from the Crystallography Open Database"}, "values": {"bulk_modulus_in_GPa": 164, "shear_modulus_in_GPa": 53, "Young's_modulus_in_GPa": 143}, "notes_on_the_results": {"notes": ["Elastic constants in GPa (atoms relaxed under strains of about 2%): C₁₁ = 205, C₁₂ = 144, C₄₄ = 76.0.", "A polycrystal, by Hill's mean: bulk modulus 164 GPa, shear modulus 52.8 GPa, Young's modulus 143 GPa, Poisson's ratio 0.35."]}, "run_times": {"this_calculation": ["The learned potential PET-OMat, finite-difference Hessian to precondition DFT's relaxation, 2 runs (4 atoms): 1 s each on 4 vCPUs (Intel Xeon).", "VASP, OFR2 relaxation in a fixed cell for the elastic constants, 2 runs (4 atoms, 20×20×20 k-mesh, 1 step): 3.9 to 4.6 min each on 32 vCPUs.", "Together these used 4.5 vCPU-hours."]}}